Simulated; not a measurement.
{"formula": "C2H5N2Cl", "space_group": "Cmc2_1", "property": "effective masses", "method": {"name": "r²SCAN+rVV10 without spin–orbit coupling or phonons, as the bare bands' conductivity masses, averaged over each edge's carriers at 300 K", "program": "The DFT code and BoltzTraP2 26.3.1"}, "notes": ["A carrier's mass is the harmonic mean over directions.", "The distance to the next band is the least at one k-point, among the states within 0.1 eV of the edge.", "Values are capped at 50 mₑ. A heavier mass is only rough, and the interpolation's noise can make it far too light.", "Coordinates of k are in the reciprocal axes of the conventional cell.", "The remaining notes are on the crystal's structure and ground state.", "In a crystal of molecules, the gap in r²SCAN+rVV10 was typically 35 to 45% narrower than by G₀W₀ in our tests."], "caution": "Some of these results are doubtful; see the notes after them.", "structure": {"cell": {"a": 5.019, "b": 9.057, "c": 9.178}, "sites": [["C", "4a", 0, 0.0407, 0], ["C", "4a", 0, 0.1193, 0.4913], ["H", "4a", 0, 0.2988, 0.6378], ["H", "8b", 0.1695, 0.1481, 0.6944], ["H", "8b", 0.1788, 0.1547, 0.4335], ["N", "4a", 0, 0.1679, 0.0033], ["N", "4a", 0, 0.1844, 0.6393], ["Cl", "4a", 0, 0.4838, 0.2517]], "relaxed_in": "r²SCAN+rVV10", "starting_structure": "a measured one from the Crystallography Open Database"}, "values": {"electron_mass_mₑ": 2.9, "electron_masses_by_direction_mₑ": {"along b": 1.5, "along c": 5.3, "along a": 5.5}, "electron_density_of_states_mass_mₑ": 4.9, "effective_density_of_conduction_states_at_300_K_per_cm3": 2.7e+20, "conduction_bottom_at": "near k = (0, 0.22, 0.01)", "distance_to_the_next_conduction_band_eV": 0.0, "hole_mass_mₑ": 7.4, "hole_masses_by_direction_mₑ": {"along c": 2.9, "along a": 20, "along b": "over 50"}, "hole_density_of_states_mass_mₑ": 16, "effective_density_of_valence_states_at_300_K_per_cm3": 1.6e+21, "valence_top_at": "zone-boundary point k = (0.5, 0.5, 0)", "distance_to_the_next_valence_band_eV": 0.0}, "ground_state": {"method": "r²SCAN+rVV10", "program": "dft", "energy_above_hull_meV_per_atom": 218, "magnetic_order": "none"}, "notes_on_the_results": {"notes": ["The valence band comes within 0.02 eV of its top at a point near k = (0, 0.22, 0.01) too.", "Holes, whose edge lies at the zone-boundary point k = (0.5, 0.5, 0): 2.86 mₑ along c, 20.4 along a and 230 along b, with a harmonic mean of 7.44. Their band comes within 0.02 eV of that edge at a point near k = (0, 0.22, 0.01), where the gap counts as direct. Their density-of-states mass, with all bands and valleys, is 16.1 mₑ. At the edge's own wavevector, the next band lies 0.17 eV lower. Among the states within 0.1 eV of the edge, that vertical distance falls to zero.", "The remaining notes are on the crystal's structure and ground state.", "Its volume ends 7% smaller than in the measured structure from which it began. The calculation leaves out thermal and zero-point expansion.", "The crystal's relaxation began in space group P2_1 with 20 atoms in the primitive cell, and ended within 0.03 Å of the higher symmetry of space group Cmc2_1."], "on_the_method": {"known_error": "We have no test on crystals of molecules or on bands as narrow as its holes', whose masses depend strongly on the functional, and whose real carriers often hop as small polarons."}}, "run_times": {"this_property": ["r²SCAN+rVV10 single point with band energies, 5 runs (20 atoms, 48 k-points): from 8 s (bands at 86 k-points) to 17 s (bands at 320 k-points) on 16 vCPUs (AMD EPYC), summing to 68 s.", "r²SCAN+rVV10 single point with band energies (20 atoms, 48 k-points, bands at 1 k-point): 8 s on 4 vCPUs (AMD EPYC).", "BoltzTraP2, band interpolation and Boltzmann transport (20 atoms, 10 bands, 588 irreducible k-points): 7 s on 4 vCPUs (AMD EPYC).", "Together these used 19 vCPU-minutes."]}}